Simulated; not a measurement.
{"formula": "K2NpI4Cl2", "space_group": "C2/m", "property": "magnetic ground state among collinear orders", "method": {"name": "r²SCAN+rVV10", "program": "dft", "known_error": "On compounds of Ce, Yb and the actinides in our tests, it told rightly whether a magnet has a net moment or is an antiferromagnet in 29 of 41, and gave moments to 30 of 43 that have no magnetic order."}, "notes": ["The moments are spins alone, and a site's is that within a sphere whose radius is about 0.4 of its atom's shortest bond.", "The values with spin–orbit coupling rest on a further run, with no atom moved and the spins started along c. All the others leave it out. A small change in an actinide's spin doesn't show that the coupling matters little.", "A partly filled 5f shell has several states in r²SCAN, and a calculation can end in one that is up to 0.1 eV per atom above the lowest, with another gap and another ranking of the magnetic orders.", "The moments on neptunium are the spins alone, without the orbital moment, which opposes the spin and is usually as large or larger. The real moments on neptunium, and their order, may be quite different, or they may vanish.", "The fillings of the 5f orbitals in these states weren't compared, so some of the difference between them may not be a coupling of the spins.", "r²SCAN puts the filled 5f levels of neptunium too high and the empty ones too low, so the real gap may be much wider than r²SCAN's, as it was by 1.5 to 2 eV in our tests of three dioxides."], "caution": "Some of these results are doubtful; see the notes after them.", "values": {"magnetic_order": "antiferromagnetic", "kind_of_order_is_decided_in_this_method": true, "net_moment_μB_per_formula_unit": 0.0, "site_moments_μB": {"Np": [2.92, -2.92], "I": [0.03, -0.03]}, "with_spin_orbit": {"sizes_of_spin_moments_μB": {"Np": 2.78}}, "without_it_on_the_same_k_points": {"sizes_of_spin_moments_μB": {"Np": 2.92}}, "list_of_orders": [{"order": "the ground state's order (spins opposed in all of the Np–Np pairs at 7.71 Å and none at 7.76 Å)", "energy_meV_per_magnetic_atom": -166}, {"order": "spins opposed in none of the Np–Np pairs at 7.71 Å and all at 7.76 Å", "energy_meV_per_magnetic_atom": -165}, {"order": "spins opposed in all of the Np–Np pairs at 7.71 Å and all at 7.76 Å", "energy_meV_per_magnetic_atom": -8.6}, {"order": "parallel spins", "energy_meV_per_magnetic_atom": 0}]}, "structure": {"cell": {"a": 13.081, "b": 8.238, "c": 8.15, "beta": 128.54}, "sites": [["K", "4i", 0.2505, 0, 0.7854], ["Np", "2a", 0, 0, 0], ["I", "8j", 0.0423, 0.2564, 0.2974], ["Cl", "4i", 0.2448, 0, 0.1698]], "relaxed_in": "r²SCAN+rVV10", "starting_structure": "a calculated one from the Alexandria database"}, "ground_state": {"method": "r²SCAN+rVV10", "program": "dft", "energy_above_hull_meV_per_atom": 37}, "notes_on_the_results": {"notes": ["By their coarse meshes of k-points, the list's energies can be several meV off.", "The crystal's relaxation moved far from the starting structure.", "Spins are opposed in half of the Np–Np pairs at 7.73 Å and in all at 8.15 Å. With its spins parallel, the net moment is 3.00 μB per formula unit, which counts the spin outside the spheres too.", "This is the lowest state found from ten collinear starts. The list's distances and energies, per Np, are from rougher runs with fewer k-points, on the structure relaxed from parallel spins. With the two compared states relaxed and with the full k-points, this state lies 169 meV per Np below parallel spins. The list leaves out further states, from +164 up."]}}